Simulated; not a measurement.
{"material": "amorphous Sn₀.₈Zr₀.₂O₂ on monolayer MoSe₂", "family": "amorphous insulators on monolayer channels", "design": {"channel": "MoSe2", "host": "Sn", "guest": "Zr", "share": 0.2, "nitrogen": 0}, "what": "one cell of amorphous Sn₀.₈Zr₀.₂O₂", "formula": "Sn28Zr7O70", "method": "Quenched from the melt with the learned potential PET-MAD, which also gave the vibrations, and relaxed with its cell in r²SCAN (our DFT code). The gap with vibrations is from one snapshot, so its difference from the gap at rest is noisy. A gap is at Γ. It passes over one filled level for every 20 anions, and up to as many empty ones that are spread over fewer than ten atoms. The optical permittivity is from r²SCAN in VASP.", "check_against_measurements": {"summary": "This method failed its check, against 20 barriers for holes by photoemission on MoS₂ and WS₂ of one or more layers. A change of insulator was 1.31 eV off (root mean square), where 0.5 was allowed and predicting no change gives 1.28. The values were 1.0 eV off, and the worst, one each of TiO₂ and ZnO, 2.5 eV. Three changes of channel on silica were 0.95 eV off, against 0.57. Six conduction edges by internal photoemission were from 0.4 eV too low to 1.4 eV too high. These figures are from before hydrogen was tethered to the anions in the melt. The channel's gap, which the barrier for electrons subtracts, is unchecked, as are the density, the permittivity and the bonds.", "properties": {}}, "caveats": ["By our own rule, a cell is partly crystallised if its cations' strongest Bragg peak is over half a perfect crystal's. Glassy ones have 0.15 to 0.4 of it, and some lie between.", "The hybrid's gaps of these glasses can miss those of real films by about 2 eV either way. Silica's is 9.9 eV against a measured 8.9 (Afanas'ev and Stesmans, 2000)."], "quench_ps": 14.7, "partly_crystallised": false, "density_g_cm3": 6.11, "optical_permittivity_zz": 4.197, "gap_ev": {"r2scan": 2.088, "hse06": 3.108, "dielectric_dependent_pbe0": 3.734, "dielectric_dependent_pbe0_with_vibrations": 3.357}, "cations": {"Sn": {"anions_around": 5.679, "median_bond_angstrom": 2.064}, "Zr": {"anions_around": 6.286, "median_bond_angstrom": 2.129}}, "largest_force_left_ev_angstrom": 0.039, "structure_from_learned_potential": {"lattice_angstrom": [[11.115, 0.0, 0.0], [0.0, 11.115, 0.0], [0.0, 0.0, 11.115]], "sites_fractional": [["O", 0.7096, 0.7937, 0.6312], ["Sn", 0.8539, 0.8124, 0.9581], ["Sn", 0.2338, 0.836, 0.2734], ["O", 0.765, 0.3327, 0.1879], ["Sn", 0.7468, 0.3498, 0.6863], ["Sn", 0.9928, 0.0493, 0.1595], ["O", 0.8272, 0.7668, 0.1325], ["O", 0.6964, 0.8261, 0.3777], ["O", 0.4126, 0.2416, 0.5599], ["O", 0.1254, 0.9777, 0.2946], ["O", 0.283, 0.2757, 0.1338], ["O", 0.6729, 0.4689, 0.5349], ["O", 0.9312, 0.1923, 0.0331], ["Zr", 0.44, 0.7711, 0.0716], ["O", 0.9785, 0.7602, 0.6142], ["Zr", 0.883, 0.3872, 0.0529], ["Sn", 0.9558, 0.6656, 0.2253], ["Sn", 0.8501, 0.1264, 0.3972], ["Sn", 0.6242, 0.5696, 0.9134], ["Sn", 0.5586, 0.9618, 0.343], ["O", 0.3236, 0.912, 0.1306], ["O", 0.412, 0.1005, 0.9713], ["O", 0.6342, 0.4727, 0.7573], ["O", 0.0705, 0.557, 0.3256], ["O", 0.515, 0.261, 0.7702], ["Sn", 0.5845, 0.1734, 0.9134], ["Sn", 0.0908, 0.836, 0.7398], ["O", 0.6933, 0.2178, 0.5833], ["O", 0.971, 0.5683, 0.0718], ["Zr", 0.7182, 0.4252, 0.3575], ["O", 0.1986, 0.9254, 0.854], ["O", 0.1638, 0.5524, 0.8404], ["O", 0.9486, 0.96, 0.0064], ["O", 0.3785, 0.4789, 0.7055], ["O", 0.3054, 0.1183, 0.7352], ["Sn", 0.8284, 0.8383, 0.5069], ["O", 0.9998, 0.1826, 0.2925], ["Sn", 0.4154, 0.6021, 0.3604], ["Sn", 0.5471, 0.1327, 0.6244], ["O", 0.4938, 0.8582, 0.9262], ["O", 0.1674, 0.3008, 0.6818], ["O", 0.9435, 0.745, 0.3918], ["O", 0.01, 0.7435, 0.887], ["Sn", 0.3799, 0.4031, 0.0501], ["Sn", 0.0608, 0.4368, 0.7368], ["O", 0.4955, 0.0868, 0.2125], ["O", 0.5353, 0.3051, 0.0479], ["O", 0.0513, 0.1433, 0.5302], ["O", 0.7207, 0.719, 0.8771], ["Sn", 0.5294, 0.5445, 0.6163], ["O", 0.7707, 0.9401, 0.857], ["O", 0.829, 0.3054, 0.42], ["O", 0.444, 0.5332, 0.9444], ["O", 0.7631, 0.2194, 0.8292], ["O", 0.6889, 0.1123, 0.041], ["Sn", 0.3308, 0.0942, 0.1403], ["O", 0.1041, 0.753, 0.1572], ["Sn", 0.8908, 0.087, 0.8787], ["Sn", 0.3319, 0.6216, 0.8077], ["O", 0.4338, 0.8819, 0.6979], ["O", 0.5135, 0.6679, 0.7664], ["O", 0.5375, 0.9954, 0.5173], ["Sn", 0.1245, 0.6402, 0.9998], ["O", 0.2885, 0.7171, 0.9593], ["O", 0.5623, 0.3207, 0.3166], ["O", 0.12, 0.5201, 0.5897], ["O", 0.2024, 0.3271, 0.3867], ["O", 0.8997, 0.4277, 0.6684], ["O", 0.2409, 0.7279, 0.6883], ["O", 0.0487, 0.35, 0.1415], ["Sn", 0.0669, 0.651, 0.4934], ["Zr", 0.3951, 0.3053, 0.3888], ["Sn", 0.17, 0.4297, 0.243], ["O", 0.3587, 0.4543, 0.2573], ["O", 0.221, 0.504, 0.0805], ["O", 0.186, 0.9397, 0.6038], ["O", 0.3154, 0.1342, 0.3314], ["O", 0.8371, 0.0105, 0.5303], ["O", 0.4517, 0.689, 0.5204], ["O", 0.7519, 0.4655, 0.9711], ["O", 0.2846, 0.3265, 0.9058], ["O", 0.216, 0.7355, 0.4335], ["O", 0.0067, 0.387, 0.9067], ["Sn", 0.1249, 0.1033, 0.6876], ["Sn", 0.6333, 0.2061, 0.1846], ["Sn", 0.1467, 0.1452, 0.3848], ["Zr", 0.3633, 0.9736, 0.8436], ["O", 0.4235, 0.465, 0.4784], ["O", 0.5566, 0.8454, 0.2007], ["O", 0.8056, 0.573, 0.2728], ["O", 0.3779, 0.8909, 0.3854], ["O", 0.5884, 0.6553, 0.0775], ["O", 0.9842, 0.9869, 0.7398], ["Sn", 0.6793, 0.711, 0.232], ["Sn", 0.3402, 0.3014, 0.7318], ["O", 0.679, 0.1068, 0.333], ["O", 0.1534, 0.0987, 0.0812], ["Sn", 0.3336, 0.8341, 0.5564], ["O", 0.3452, 0.695, 0.2253], ["Zr", 0.6177, 0.8471, 0.7695], ["Zr", 0.125, 0.2632, 0.9919], ["O", 0.5676, 0.0387, 0.781], ["O", 0.87, 0.9911, 0.2699], ["O", 0.5863, 0.583, 0.32], ["O", 0.0581, 0.1684, 0.8442]]}, "structure_after_r2scan": {"lattice_angstrom": [[11.01, 0.164, 0.053], [0.164, 11.273, -0.09], [0.053, -0.09, 11.133]], "sites_fractional": [["O", 0.7122, 0.7977, 0.6298], ["Sn", 0.8533, 0.816, 0.9632], ["Sn", 0.2328, 0.8373, 0.2763], ["O", 0.7633, 0.3301, 0.1853], ["Sn", 0.7452, 0.3436, 0.6835], ["Sn", 0.994, 0.0555, 0.1585], ["O", 0.8258, 0.7664, 0.1349], ["O", 0.6963, 0.827, 0.3762], ["O", 0.4142, 0.2453, 0.5587], ["O", 0.1221, 0.979, 0.2981], ["O", 0.2867, 0.2778, 0.133], ["O", 0.6704, 0.4627, 0.5321], ["O", 0.9322, 0.1953, 0.0334], ["Zr", 0.4375, 0.7749, 0.0708], ["O", 0.9818, 0.7654, 0.6145], ["Zr", 0.8829, 0.3911, 0.0546], ["Sn", 0.9559, 0.6644, 0.2271], ["Sn", 0.8448, 0.128, 0.3959], ["Sn", 0.6249, 0.5728, 0.9096], ["Sn", 0.5568, 0.9631, 0.3412], ["O", 0.3218, 0.915, 0.1346], ["O", 0.4126, 0.1001, 0.9703], ["O", 0.6331, 0.4685, 0.7567], ["O", 0.0724, 0.557, 0.327], ["O", 0.5149, 0.2582, 0.7697], ["Sn", 0.5863, 0.1707, 0.9118], ["Sn", 0.0909, 0.838, 0.7425], ["O", 0.6961, 0.2094, 0.584], ["O", 0.973, 0.5685, 0.0729], ["Zr", 0.7161, 0.4252, 0.3516], ["O", 0.2016, 0.9255, 0.8536], ["O", 0.1623, 0.5529, 0.8413], ["O", 0.9503, 0.9612, 0.008], ["O", 0.3771, 0.4776, 0.7049], ["O", 0.3085, 0.1191, 0.7307], ["Sn", 0.8285, 0.8415, 0.5053], ["O", 0.9988, 0.1833, 0.2959], ["Sn", 0.4098, 0.6022, 0.3612], ["Sn", 0.5469, 0.1307, 0.6242], ["O", 0.491, 0.8591, 0.9259], ["O", 0.1653, 0.3028, 0.6856], ["O", 0.9429, 0.7431, 0.393], ["O", 0.0113, 0.7465, 0.8898], ["Sn", 0.3811, 0.4013, 0.0445], ["Sn", 0.0575, 0.4395, 0.7394], ["O", 0.5, 0.0833, 0.2065], ["O", 0.5369, 0.3002, 0.0458], ["O", 0.0564, 0.1467, 0.5345], ["O", 0.7237, 0.7195, 0.8782], ["Sn", 0.5274, 0.5414, 0.6162], ["O", 0.7705, 0.9387, 0.86], ["O", 0.8236, 0.3049, 0.4194], ["O", 0.4459, 0.5278, 0.9418], ["O", 0.7624, 0.2154, 0.8276], ["O", 0.6933, 0.1088, 0.0378], ["Sn", 0.3332, 0.0953, 0.1404], ["O", 0.1035, 0.7513, 0.1614], ["Sn", 0.8907, 0.0864, 0.8827], ["Sn", 0.3313, 0.6204, 0.8089], ["O", 0.4381, 0.8805, 0.6968], ["O", 0.5143, 0.6655, 0.7672], ["O", 0.5342, 0.9972, 0.515], ["Sn", 0.1249, 0.6403, 0.0023], ["O", 0.2876, 0.7149, 0.9617], ["O", 0.56, 0.3222, 0.3112], ["O", 0.1109, 0.5197, 0.591], ["O", 0.2005, 0.3261, 0.3843], ["O", 0.8957, 0.4232, 0.6744], ["O", 0.2422, 0.7264, 0.6887], ["O", 0.0485, 0.3492, 0.1429], ["Sn", 0.0697, 0.6519, 0.4948], ["Zr", 0.3942, 0.3086, 0.3892], ["Sn", 0.1705, 0.4276, 0.2412], ["O", 0.3549, 0.4566, 0.2615], ["O", 0.2215, 0.5023, 0.08], ["O", 0.1871, 0.9381, 0.6065], ["O", 0.3178, 0.1342, 0.3299], ["O", 0.8466, 0.01, 0.5238], ["O", 0.4539, 0.6863, 0.5209], ["O", 0.7512, 0.4686, 0.9723], ["O", 0.2864, 0.3247, 0.9045], ["O", 0.2193, 0.7313, 0.4338], ["O", 0.0075, 0.3859, 0.9085], ["Sn", 0.1266, 0.1016, 0.6892], ["Sn", 0.6358, 0.2022, 0.1835], ["Sn", 0.1474, 0.1471, 0.3858], ["Zr", 0.3651, 0.9775, 0.8406], ["O", 0.4214, 0.4665, 0.4779], ["O", 0.5554, 0.8457, 0.2003], ["O", 0.806, 0.571, 0.2697], ["O", 0.3762, 0.8896, 0.3887], ["O", 0.5867, 0.658, 0.0749], ["O", 0.9834, 0.9901, 0.741], ["Sn", 0.676, 0.7093, 0.2315], ["Sn", 0.3393, 0.3026, 0.7293], ["O", 0.6708, 0.11, 0.3391], ["O", 0.156, 0.1028, 0.0843], ["Sn", 0.3363, 0.8316, 0.5587], ["O", 0.3479, 0.698, 0.225], ["Zr", 0.6209, 0.8462, 0.7725], ["Zr", 0.1271, 0.2626, 0.991], ["O", 0.5686, 0.0366, 0.7796], ["O", 0.861, 0.004, 0.2578], ["O", 0.5834, 0.5836, 0.317], ["O", 0.0621, 0.1648, 0.8477]]}, "run_times": ["r²SCAN and HSE06 on the channel in our DFT code, 2 runs (3 to 12 atoms): 10 to 58 s each on 16 vCPUs (AMD EPYC).", "melt, quench and vibrations of the glass with PET-MAD, 6 runs (105 atoms): 1,659 to 2,196 s each on 4 vCPUs (AMD EPYC).", "r²SCAN relaxation of the glass in our DFT code, 6 runs (105 atoms): 96 to 334 s each on 16 vCPUs (AMD EPYC, Intel Xeon).", "levels of the glass in our DFT code, once with HSE06 and twice with dielectric-dependent PBE0, 6 runs (105 atoms): 301 to 720 s each on 16 vCPUs (AMD EPYC, Intel Xeon).", "melt and quench of the film with PET-MAD, 16 runs (147 atoms): 1,055 to 3,185 s each on 4 vCPUs (AMD EPYC, Intel Xeon).", "relaxation of the sheet on the film with PET-MAD and D3, 16 runs (183 atoms): 414 to 853 s each on 4 vCPUs (AMD EPYC).", "r²SCAN+rVV10 relaxation of the stack in our DFT code, 16 runs (183 atoms): 95 to 271 s each on 16 vCPUs (AMD EPYC, Intel Xeon)."]}